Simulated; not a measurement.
{"formula": "FrTl5F6", "space_group": "C2/m", "property": "band gap", "method": {"name": "HSE06, without phonons or spin–orbit coupling, but for the values that name the coupling", "program": "dft", "known_error": "In our tests on ten halides of Tl or Pb, HSE06 without spin–orbit coupling missed the measured gap by 0.3 eV on average, either way."}, "notes": ["The change that spin–orbit coupling makes to the gap is from HSE06 made self-consistent with it.", "In our tests on five halides of Tl or Pb, HSE06's gap with the coupling was 0.4 to 1.0 eV narrower than the measured one.", "Coordinates of k are in the reciprocal axes of the conventional cell.", "The remaining notes are on the crystal's structure and ground state.", "Nearly all the compounds of Fr from which the hull is built are copies of like elements' compounds, so a missing competing phase is likelier than usual."], "values": {"band_gap_eV": 4.0, "gap_type": "indirect", "valence_top_at": "zone-boundary point k = (0.5, 0.5, −0.5)", "conduction_bottom_at": "zone-boundary point k = (0, 1, 0)", "least_direct_gap_eV": 4.21, "least_direct_gap_at": "zone-boundary point k = (0, 1, 0)", "band_gap_with_spin_orbit_eV": 3.84, "least_direct_gap_with_spin_orbit_eV": 4.04}, "structure": {"cell": {"a": 7.014, "b": 12.009, "c": 6.941, "beta": 107.4}, "sites": [["Fr", "2a", 0, 0, 0], ["Tl", "2d", 0, 0.5, 0.5], ["Tl", "4g", 0, 0.3324, 0], ["Tl", "4h", 0, 0.1733, 0.5], ["F", "4i", 0.3226, 0, 0.8055], ["F", "8j", 0.215, 0.3227, 0.7117]], "relaxed_in": "r²SCAN", "starting_structure": "a guess, made by putting other elements into another crystal's structure, with its cell estimated from like compounds, by learned potentials and a fit to DFT's volumes"}, "ground_state": {"method": "r²SCAN", "program": "dft", "energy_above_hull_meV_per_atom": 48, "band_gap_eV": 3.34, "band_gap_with_spin_orbit_eV": 3.17, "magnetic_order": "none"}, "run_times": {"this_property": ["HSE06 single point with band energies, 2 runs (12 atoms): 14 s (18 k-points, bands at 2 k-points) and 16 s (3×3×3 k-mesh, bands at 6 k-points) on 16 vCPUs (Intel Xeon).", "HSE06+SOC single point with band energies (12 atoms, 18 k-points, bands at 2 k-points): 5.6 min on 32 vCPUs (Intel Xeon).", "Together these used 3.1 vCPU-hours."]}}